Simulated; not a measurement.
{"material": "Mo on BP(110)", "family": "semiconductors under one contact", "design": {"semiconductor": "BP", "face": "(110)", "contact": "Mo"}, "name": "Mo on BP(110)", "semiconductor": "BP", "semiconductor_face": "(110)", "contact": "Mo", "contact_structure": "bcc", "contact_space_group": "Im-3m", "spin": "none, so any magnetic order is left out", "terminating_element": null, "segregated_element": null, "method": "Periodic cells of alternating semiconductor and contact, each with two interfaces and its own orientation of the contact, which takes the strain. The learned potential PET-MAD chose each cell's endings and arrangement. Our DFT code then relaxed all but the semiconductor's middle in r²SCAN (PAW, 480 eV). A barrier joins r²SCAN's Fermi level to the bulk's HSE06 band edges through the electrostatic potential in that middle, with spin–orbit coupling in the valence edge. It and the interface energy are means of the cell's two interfaces. The interface energy is against the bulk semiconductor and the strained contact, whose strain energy is the learned potential's, at the chemical potentials given, which are in the middle of any range that is left free, and against the pure element for any added atoms. That with no reservoir has each cell at the potentials that favour it least, of those that the two crystals allow. A relaxation has settled once its forces are under 0.12 eV/Å and the next step promises under 0.03 eV, or once they are under 0.35 eV/Å and two steps have gained under 0.03 eV.", "check_against_measurements": {"summary": "The calculated electron barriers were compared with 84 published values, for cleanly laid metals and a few silicides on 16 semiconductors, and their difference between two semiconductors under one contact was 0.42 eV off (root mean square), or 0.38 eV without two partly finished cases. Diamond, SiC, GaN and ZnO were then set aside, as their barriers had been 0.6 to 1.2 eV off in separate checks of changing the contact, and on the other eleven it was 0.30 eV off, against 0.58 eV for predicting none, with barriers that were 0.16 eV too low on average, and nearly 0.4 eV on ZnS, ZnTe and CdTe. The difference between two contacts on one III–V crystal was worse than predicting none, and so was that between two nitrides or other such compounds on Si or Ge. On Ge, counting a later comparison, six of the seven contacts that were calculated under 0.35 eV measure 0.49 to 0.60. The ordered alloys, InAs, GaSb, AlSb, AlP, BP, BAs, BeTe, CdSe, the polar faces of CdS, compound contacts on any of these but Si and Ge, hole barriers, interface energies and the effect of changing the face are unchecked.", "properties": {"electron barrier": {"bar": "missed, with an error in a change of 0.42 eV, against a bar of 0.40 and 1.50 for predicting no change, once two partly finished cases are counted", "least_change_taken_as_resolved": "0.45 eV"}}, "failed": {"a barrier's change between two contacts on one III–V crystal": "an error in a change of 0.22 eV, against a bar of 0.40 and 0.17 for predicting no change", "a barrier's change between two nitrides or other such compounds on Si or Ge": "an error in a change of 0.36 eV, against a bar of 0.40 and 0.26 for predicting no change"}}, "notes": ["every interface is clean and at 0 K; the search lets the outer 3 to 4 Å of each crystal mix, which for a reactive metal can take up most or all of the contact, as that may be only 11 Å thick", "the search is short and can miss the lowest arrangement, and the barriers have no image lowering or band bending", "the k-mesh is shifted to leave out the zone's centre, so states at a band's very edge aren't sampled; a negative barrier means that the Fermi level lies in the band, and its size is rough", "VASP supplied the band edges' small steps from the k-mesh to the true extrema, and the spin–orbit shift"], "caution": "Some of these results are doubtful; see the notes after them.", "electron_barrier_eV": 1.02, "hole_barrier_eV": 0.93, "hse06_band_gap_eV": 1.95, "interface_energy_J_per_m2": 1.83, "interface_energy_with_no_reservoir_J_per_m2": 1.97, "values_are": "means over the cells", "cells_without_a_result": 0, "barrier_standard_error_eV": 0.19, "barrier_standard_error_is": "from the difference between a cell's two interfaces", "chemical_potentials_against_the_elements_eV": {"B": -0.48, "P": -0.48, "Mo": 0.0}, "cells": [{"contact_face": "(110)", "contact_strains_percent": [1.7, 1.7], "area_angstrom2": 29.0, "formula": "B24Mo24P24", "electron_barrier_eV": 0.95, "hole_barrier_eV": 1.0, "interface_energy_J_per_m2": 1.79, "k_mesh": [6, 6, 1], "largest_force_eV_per_angstrom": 0.057, "relaxation_settled": true, "thickest_mixed_layer_angstrom": 0.0, "contact_atoms": 24, "contact_atoms_over_3.6_angstrom_from_the_semiconductors": 16, "structure_from_the_learned_potential": {"lattice_angstrom": [[3.205, 4.532, 0.0], [-3.205, 4.532, 0.0], [-1.635, 0.02, 32.555]], "species": ["Mo", "Mo", "Mo", "Mo", "Mo", "Mo", "Mo", "Mo", "P", "P", "B", "B", "P", "P", "B", "B", "B", "P", "B", "P", "B", "P", "B", "P", "B", "P", "B", "P", "B", "P", "B", "P", "B", "P", "B", "P", "B", "P", "B", "P", "B", "P", "B", "P", "B", "P", "B", "P", "B", "B", "P", "P", "B", "B", "P", "P", "Mo", "Mo", "Mo", "Mo", "Mo", "Mo", "Mo", "Mo", "Mo", "Mo", "Mo", "Mo", "Mo", "Mo", "Mo", "Mo"], "cartesian_positions_angstrom": [[0.018, 7.636, -12.99], [0.018, 3.104, -12.99], [1.62, 5.382, -12.909], [-1.584, 5.382, -12.909], [-1.583, 3.117, -10.842], [1.621, 3.117, -10.842], [0.034, 0.788, -10.725], [0.034, 5.32, -10.725], [0.011, 7.962, -8.858], [0.011, 3.43, -8.858], [1.608, 6.766, -8.788], [-1.597, 6.766, -8.788], [-1.596, 5.662, -7.221], [1.608, 5.662, -7.221], [0.006, 0.015, -7.21], [0.006, 4.547, -7.21], [1.606, 2.268, -5.608], [0.003, 7.933, -5.612], [-1.599, 2.268, -5.608], [0.003, 3.4, -5.613], [0.0, 0.0, -4.006], [-1.602, 5.665, -4.006], [0.0, 4.532, -4.006], [1.602, 5.665, -4.006], [1.602, 2.266, -2.403], [0.0, 7.931, -2.403], [1.602, 6.798, -2.403], [0.0, 3.399, -2.403], [3.205, 4.532, -0.801], [-1.602, 5.665, -0.801], [0.0, 4.532, -0.801], [1.602, 5.665, -0.801], [1.602, 2.266, 0.801], [0.0, 7.931, 0.801], [-1.602, 2.266, 0.801], [0.0, 3.399, 0.801], [0.0, 0.0, 2.403], [-1.602, 5.665, 2.403], [0.0, 4.532, 2.403], [1.602, 5.665, 2.403], [1.602, 2.266, 4.006], [0.0, 7.931, 4.006], [1.602, 6.798, 4.006], [0.0, 3.399, 4.006], [-0.002, 0.002, 5.608], [-1.604, 5.664, 5.611], [-0.002, 4.534, 5.608], [1.6, 5.663, 5.61], [-1.605, 2.277, 7.206], [1.599, 2.278, 7.207], [-0.004, 3.392, 7.22], [-0.003, 7.924, 7.219], [-0.006, 9.027, 8.791], [-0.006, 4.495, 8.791], [1.597, 5.692, 8.856], [-1.608, 5.692, 8.856], [1.602, 3.068, 10.716], [-1.603, 3.068, 10.716], [-0.004, 0.865, 10.841], [-0.004, 5.397, 10.841], [-0.005, 7.664, 12.906], [-0.005, 3.132, 12.906], [-1.608, 5.387, 12.988], [1.596, 5.387, 12.988], [-0.009, 0.863, 15.169], [1.593, 3.125, 15.162], [-1.611, 3.125, 15.162], [-0.009, 5.395, 15.169], [1.594, 5.392, 17.39], [-0.01, 3.13, 17.386], [-0.01, 7.662, 17.386], [-1.611, 5.392, 17.39]]}, "structure_relaxed_in_r2scan": {"lattice_angstrom": [[3.205, 4.532, 0.0], [-3.205, 4.532, 0.0], [-1.625, -0.022, 32.492]], "species": ["Mo", "Mo", "Mo", "Mo", "Mo", "Mo", "Mo", "Mo", "P", "P", "B", "B", "P", "P", "B", "B", "B", "P", "B", "P", "B", "P", "B", "P", "B", "P", "B", "P", "B", "P", "B", "P", "B", "P", "B", "P", "B", "P", "B", "P", "B", "P", "B", "P", "B", "P", "B", "P", "B", "B", "P", "P", "B", "B", "P", "P", "Mo", "Mo", "Mo", "Mo", "Mo", "Mo", "Mo", "Mo", "Mo", "Mo", "Mo", "Mo", "Mo", "Mo", "Mo", "Mo"], "cartesian_positions_angstrom": [[0.014, 7.704, -12.974], [0.014, 3.172, -12.974], [1.615, 5.45, -12.905], [-1.589, 5.45, -12.905], [-1.587, 3.157, -10.84], [1.618, 3.157, -10.84], [0.02, 0.824, -10.684], [0.02, 5.356, -10.684], [0.007, 7.943, -8.839], [0.007, 3.411, -8.839], [1.606, 6.732, -8.81], [-1.599, 6.732, -8.81], [-1.599, 5.655, -7.222], [1.605, 5.655, -7.222], [0.003, 0.003, -7.206], [0.003, 4.535, -7.206], [1.604, 2.262, -5.612], [0.002, 7.925, -5.61], [-1.6, 2.262, -5.612], [0.002, 3.393, -5.61], [0.0, 0.0, -4.006], [-1.602, 5.665, -4.006], [0.0, 4.532, -4.006], [1.602, 5.665, -4.006], [1.602, 2.266, -2.403], [0.0, 7.931, -2.403], [1.602, 6.798, -2.403], [0.0, 3.399, -2.403], [3.205, 4.532, -0.801], [-1.602, 5.665, -0.801], [0.0, 4.532, -0.801], [1.602, 5.665, -0.801], [1.602, 2.266, 0.801], [0.0, 7.931, 0.801], [-1.602, 2.266, 0.801], [0.0, 3.399, 0.801], [0.0, 0.0, 2.403], [-1.602, 5.665, 2.403], [0.0, 4.532, 2.403], [1.602, 5.665, 2.403], [1.602, 2.266, 4.006], [0.0, 7.931, 4.006], [1.602, 6.798, 4.006], [0.0, 3.399, 4.006], [-0.001, -0.005, 5.612], [-1.603, 5.657, 5.61], [-0.001, 4.527, 5.613], [1.602, 5.658, 5.611], [-1.604, 2.266, 7.207], [1.601, 2.266, 7.207], [-0.001, 3.387, 7.222], [-0.002, 7.92, 7.223], [-0.002, 8.993, 8.812], [-0.002, 4.461, 8.812], [1.6, 5.672, 8.842], [-1.604, 5.672, 8.842], [1.599, 3.084, 10.688], [-1.605, 3.084, 10.687], [-0.003, 0.886, 10.844], [-0.003, 5.418, 10.844], [-0.004, 7.705, 12.911], [-0.004, 3.173, 12.911], [-1.606, 5.426, 12.977], [1.599, 5.426, 12.977], [-0.007, 0.903, 15.148], [1.596, 3.168, 15.144], [-1.609, 3.168, 15.144], [-0.007, 5.435, 15.148], [1.594, 5.43, 17.356], [-0.007, 3.165, 17.352], [-0.007, 7.697, 17.352], [-1.61, 5.43, 17.356]]}}, {"contact_face": "(110)", "contact_strains_percent": [1.7, 1.7], "area_angstrom2": 43.6, "formula": "B34Mo36P37", "electron_barrier_eV": 1.09, "hole_barrier_eV": 0.86, "interface_energy_J_per_m2": 1.87, "rough_electron_barriers_at_the_semiconductors_upper_and_lower_faces_from_the_field_in_its_middle_eV": [1.47, 0.7], "k_mesh": [6, 4, 1], "largest_force_eV_per_angstrom": 0.15, "relaxation_settled": true, "thickest_mixed_layer_angstrom": 0.0, "contact_atoms": 36, "contact_atoms_over_3.6_angstrom_from_the_semiconductors": 23, "structure_from_the_learned_potential": {"lattice_angstrom": [[3.205, 4.532, 0.0], [-6.409, 4.532, 0.0], [-2.161, -0.952, 32.454]], "species": ["Mo", "Mo", "Mo", "Mo", "Mo", "Mo", "Mo", "Mo", "Mo", "Mo", "Mo", "Mo", "P", "P", "P", "B", "B", "P", "P", "B", "P", "P", "B", "B", "B", "P", "B", "P", "B", "P", "B", "P", "B", "P", "B", "P", "B", "P", "B", "P", "B", "P", "B", "P", "B", "P", "B", "P", "B", "P", "B", "P", "B", "P", "B", "P", "B", "P", "B", "P", "B", "P", "B", "P", "B", "P", "B", "P", "B", "P", "B", "P", "B", "B", "P", "B", "P", "P", "P", "B", "B", "P", "P", "Mo", "Mo", "Mo", "Mo", "Mo", "Mo", "Mo", "Mo", "Mo", "Mo", "Mo", "Mo", "Mo", "Mo", "Mo", "Mo", "Mo", "Mo", "Mo", "Mo", "Mo", "Mo", "Mo", "Mo"], "cartesian_positions_angstrom": [[-2.72, 4.357, -12.954], [-3.827, 7.266, -12.954], [-5.44, 5.008, -12.956], [-0.045, 3.535, -12.888], [-1.688, 1.269, -12.884], [-1.11, 6.606, -12.909], [0.422, 1.794, -10.813], [-4.906, 3.54, -10.783], [2.024, 4.003, -10.716], [-1.944, 3.262, -10.698], [-0.516, 5.462, -10.666], [-3.357, 5.789, -10.639], [-1.628, 1.38, -9.404], [0.04, 3.61, -9.081], [-3.351, 3.822, -8.92], [-4.76, 6.746, -8.893], [-1.555, 6.761, -8.867], [-3.171, 7.848, -8.747], [-1.557, 5.696, -7.231], [-0.012, 4.477, -7.226], [1.611, 5.566, -7.213], [-4.839, 5.717, -7.194], [-6.372, 4.5, -7.156], [-3.212, 4.639, -7.175], [-1.58, 6.806, -5.604], [-3.203, 3.425, -5.626], [1.592, 2.283, -5.589], [-3.192, 7.917, -5.576], [-1.612, 2.275, -5.64], [-0.01, 3.388, -5.613], [-3.205, 4.532, -4.006], [-1.602, 5.665, -4.006], [0.0, 0.0, -4.006], [-4.807, 5.665, -4.006], [0.0, 4.532, -4.006], [-1.602, 1.133, -4.006], [-1.602, 6.798, -2.403], [-3.205, 3.399, -2.403], [1.602, 2.266, -2.403], [-3.205, 7.931, -2.403], [-1.602, 2.266, -2.403], [0.0, 3.399, -2.403], [-3.205, 4.532, -0.801], [-1.602, 5.665, -0.801], [0.0, 0.0, -0.801], [-4.807, 5.665, -0.801], [0.0, 4.532, -0.801], [-1.602, 1.133, -0.801], [-1.602, 6.798, 0.801], [-3.205, 3.399, 0.801], [1.602, 2.266, 0.801], [-3.205, 7.931, 0.801], [-1.602, 2.266, 0.801], [0.0, 3.399, 0.801], [-3.205, 4.532, 2.403], [-1.602, 5.665, 2.403], [0.0, 0.0, 2.403], [-4.807, 5.665, 2.403], [0.0, 4.532, 2.403], [-1.602, 1.133, 2.403], [-1.602, 6.798, 4.006], [-3.205, 3.399, 4.006], [1.602, 2.266, 4.006], [-3.205, 7.931, 4.006], [-1.602, 2.266, 4.006], [0.0, 3.399, 4.006], [-3.197, 4.533, 5.614], [-1.598, 5.664, 5.608], [-0.008, 0.013, 5.599], [-4.806, 5.668, 5.6], [-0.009, 4.511, 5.635], [-1.615, 1.123, 5.613], [1.596, 2.295, 7.179], [-1.617, 6.841, 7.176], [-3.225, 7.956, 7.202], [-1.593, 2.236, 7.221], [-0.012, 3.404, 7.269], [-3.177, 3.387, 7.231], [-4.808, 5.625, 8.736], [-3.203, 4.46, 8.84], [-6.361, 4.488, 8.861], [-1.738, 5.9, 8.88], [-1.555, 1.177, 8.967], [-0.433, 4.831, 10.526], [-1.703, 7.832, 10.62], [-2.201, 2.71, 10.738], [0.422, 1.796, 10.753], [-3.326, 5.632, 10.763], [2.062, 4.013, 10.812], [-1.145, 6.348, 12.817], [-2.739, 4.122, 12.863], [-5.429, 4.845, 12.891], [1.488, 5.6, 12.876], [-0.094, 3.325, 12.923], [-3.827, 7.116, 12.929], [0.428, 1.824, 15.085], [2.047, 4.094, 15.116], [-0.624, 4.848, 15.092], [-3.278, 5.599, 15.1], [-2.243, 2.578, 15.118], [-1.672, 7.864, 15.095], [-0.111, 3.341, 17.327], [1.488, 5.607, 17.32], [-1.154, 6.368, 17.339], [-3.832, 7.114, 17.304], [-2.743, 4.097, 17.314], [-5.421, 4.852, 17.33]]}, "structure_relaxed_in_r2scan": {"lattice_angstrom": [[3.205, 4.532, 0.0], [-6.409, 4.532, 0.0], [-2.166, -0.948, 32.436]], "species": ["Mo", "Mo", "Mo", "Mo", "Mo", "Mo", "Mo", "Mo", "Mo", "Mo", "Mo", "Mo", "P", "P", "P", "B", "B", "P", "P", "B", "P", "P", "B", "B", "B", "P", "B", "P", "B", "P", "B", "P", "B", "P", "B", "P", "B", "P", "B", "P", "B", "P", "B", "P", "B", "P", "B", "P", "B", "P", "B", "P", "B", "P", "B", "P", "B", "P", "B", "P", "B", "P", "B", "P", "B", "P", "B", "P", "B", "P", "B", "P", "B", "B", "P", "B", "P", "P", "P", "B", "B", "P", "P", "Mo", "Mo", "Mo", "Mo", "Mo", "Mo", "Mo", "Mo", "Mo", "Mo", "Mo", "Mo", "Mo", "Mo", "Mo", "Mo", "Mo", "Mo", "Mo", "Mo", "Mo", "Mo", "Mo", "Mo"], "cartesian_positions_angstrom": [[-2.736, 4.361, -12.962], [-3.842, 7.278, -12.97], [-5.457, 5.029, -12.941], [-0.07, 3.534, -12.91], [-1.713, 1.26, -12.927], [-1.126, 6.6, -12.929], [0.375, 1.819, -10.782], [-4.914, 3.53, -10.801], [2.02, 4.052, -10.714], [-1.923, 3.295, -10.695], [-0.46, 5.47, -10.647], [-3.384, 5.779, -10.585], [-1.64, 1.405, -9.356], [0.036, 3.637, -9.068], [-3.367, 3.834, -8.922], [-4.763, 6.765, -8.879], [-1.532, 6.756, -8.882], [-3.162, 7.864, -8.736], [-1.557, 5.703, -7.231], [-0.024, 4.468, -7.215], [1.606, 5.545, -7.18], [-4.84, 5.733, -7.19], [-6.367, 4.5, -7.15], [-3.218, 4.646, -7.176], [-1.58, 6.802, -5.605], [-3.202, 3.424, -5.624], [1.59, 2.284, -5.585], [-3.188, 7.915, -5.575], [-1.614, 2.27, -5.633], [-0.014, 3.382, -5.604], [-3.205, 4.532, -4.006], [-1.602, 5.665, -4.006], [0.0, 0.0, -4.006], [-4.807, 5.665, -4.006], [0.0, 4.532, -4.006], [-1.602, 1.133, -4.006], [-1.602, 6.798, -2.403], [-3.205, 3.399, -2.403], [1.602, 2.266, -2.403], [-3.205, 7.931, -2.403], [-1.602, 2.266, -2.403], [0.0, 3.399, -2.403], [-3.205, 4.532, -0.801], [-1.602, 5.665, -0.801], [0.0, 0.0, -0.801], [-4.807, 5.665, -0.801], [0.0, 4.532, -0.801], [-1.602, 1.133, -0.801], [-1.602, 6.798, 0.801], [-3.205, 3.399, 0.801], [1.602, 2.266, 0.801], [-3.205, 7.931, 0.801], [-1.602, 2.266, 0.801], [0.0, 3.399, 0.801], [-3.205, 4.532, 2.403], [-1.602, 5.665, 2.403], [0.0, 0.0, 2.403], [-4.807, 5.665, 2.403], [0.0, 4.532, 2.403], [-1.602, 1.133, 2.403], [-1.602, 6.798, 4.006], [-3.205, 3.399, 4.006], [1.602, 2.266, 4.006], [-3.205, 7.931, 4.006], [-1.602, 2.266, 4.006], [0.0, 3.399, 4.006], [-3.197, 4.533, 5.614], [-1.594, 5.66, 5.608], [-0.004, 0.016, 5.597], [-4.8, 5.668, 5.598], [-0.0, 4.514, 5.618], [-1.61, 1.124, 5.607], [1.608, 2.291, 7.167], [-1.614, 6.845, 7.177], [-3.218, 7.961, 7.196], [-1.578, 2.255, 7.198], [0.004, 3.423, 7.271], [-3.176, 3.395, 7.232], [-4.794, 5.658, 8.75], [-3.19, 4.426, 8.889], [-6.359, 4.489, 8.859], [-1.751, 5.93, 8.893], [-1.52, 1.234, 8.94], [-0.51, 4.885, 10.601], [-1.762, 7.949, 10.566], [-2.218, 2.754, 10.704], [0.374, 1.859, 10.723], [-3.308, 5.687, 10.786], [1.996, 4.055, 10.779], [-1.148, 6.395, 12.821], [-2.777, 4.138, 12.865], [-5.463, 4.866, 12.88], [1.473, 5.629, 12.87], [-0.132, 3.353, 12.916], [-3.857, 7.145, 12.894], [0.404, 1.85, 15.072], [2.019, 4.121, 15.109], [-0.651, 4.869, 15.067], [-3.319, 5.629, 15.087], [-2.265, 2.603, 15.1], [-1.712, 7.882, 15.073], [-0.13, 3.362, 17.302], [1.47, 5.618, 17.282], [-1.192, 6.386, 17.308], [-3.866, 7.134, 17.272], [-2.78, 4.112, 17.281], [-5.456, 4.869, 17.308]]}}], "notes_on_the_results": {"notes": ["in cell 2 the two interfaces together are rich in the semiconductor's anions, as the search could choose among a face's endings and add atoms; a real contact with fewer to draw on could have another barrier", "the search could add or remove atoms at the chemical potentials given, as if from a reservoir, and the interface energy includes what that gained; had the two crystals been their only source, with pure elements left over, the same cells would give 1.97 J/m², or less if those elements reacted in turn"]}, "run_times": ["structure search with the learned potential PET-MAD, 3 runs (72 to 149 atoms): 409 to 761 s each on 16 vCPUs (AMD EPYC).", "r²SCAN relaxation in our DFT code, 2 runs (72 to 107 atoms): 66 to 157 s each on 16 vCPUs (AMD EPYC, Intel Xeon).", "r²SCAN single point in our DFT code (72 atoms): 136 s on 16 vCPUs (AMD EPYC).", "r²SCAN single point in our DFT code (107 atoms): 67 s on 16 vCPUs (AMD EPYC)."]}